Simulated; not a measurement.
{"formula": "MoO3", "space_group": "Pnma", "property": "a dopant's or impurity's charge states, levels and formation energy", "of": {"defect": "Br on O's site", "site": ["O", "4c", 0.2256, 0.25, 0.034]}, "series": ["Guests on O's site in MoO3 (Pnma)", "Br on O's site in different crystals"], "results": {"r²SCAN+rVV10": {"method": {"name": "r²SCAN+rVV10 supercell at one k-point, searched from several starting structures in PBEsol, corrected for its size, and set against HSE06's band edges, with the energies of the states that are stable or nearly so from a larger supercell of 256 atoms", "program": "VASP 6.6.1 for the supercells and the alignment of the band edges, and our DFT code for the host's permittivities, gap in HSE06 and competing phases, with our own scripts for the search, the relaxations and the size correction", "known_error": "As it's run here, 16 levels of single donors were 0.12 eV from measured ones on average, or 39% of their mean depth. It gave no value for 4 more, which may be the harder ones. The tests of the method as it's run here weren't blind: the calculation, and our rules for which values count, were refined after results on those cases had been seen, though nothing was fitted to them. With earlier builds and no larger supercell, a blind test missed our pass mark on 20 donors, whose depths were 0.15 eV from measured ones on average (75% of the mean depth). Formation energies were checked only for 8 interstitial 3d metals in Si, and were 0.43 eV (16%) from measured ones on average, and mostly too low.", "formation_energies": "They are VASP's, all lowered by 0.16 eV, which is our DFT code's difference from it on single points at a charge of +1, each with its own elements. That is because VASP's PAW files here are lighter."}, "values": {"host_band_gap_in_HSE06_eV": 3.25, "stable_charges": [1, 0], "further_charges_may_be_stable": true, "transition_levels": [{"charges": "+1/0", "rests_on": "the carrier's orbital in the distorted cell without it, which avoids self-interaction", "above_valence_band_eV": 2.2, "below_conduction_band_eV": 1.05, "kind": "electron localised at the defect"}], "formation_energy_with_fermi_level_at_valence_band_top_eV": {"+1": -0.22, "0": 1.98}, "formation_energy_with_fermi_level_in_mid_gap_eV": 1.41, "growth_for_these_energies": {"favours_the_defect": "most", "chemical_potentials_from_elements_at_0_K_eV": {"Br": -1.08, "O": -1.59}, "in_equilibrium_with": ["Br₂ gas at 1000 K and 1 bar", "solid Mo₈O₂₃ from the Materials Project"]}, "unpaired_electrons": {"+1": 0, "0": 1}, "capture_of_a_carrier": {"charge_before": 0, "captures": "hole", "zero_phonon_line_eV": 2.2, "relaxation_energy_eV": 0.56, "mean_phonon_energy_meV": 81, "huang_rhys_factor": 6.9, "classical_barrier_to_nonradiative_capture_eV": 1.21, "emission_peak_if_radiative_eV": 1.64, "emission_width_at_300_K_eV": 0.52}}, "bader_charges": {"method": "Bader's partition of r²SCAN+rVV10's density in our DFT code, on VASP's structures and spins, in units of e. They are usually much smaller than formal charges.", "by_the_cell's_charge": {"+1": {"guest": -0.15, "atom_that_it_replaces": -0.73, "nearest_neighbours": [{"element": "Mo", "count": 1, "mean_charge": 2.68, "in_the_perfect_crystal": 2.81}]}}}, "second_code": {"method": "Our DFT code repeated the stable states in r²SCAN+rVV10 as single points on VASP's structures and spins, with its own PAW files and its own energies of the elements. It then searched each for a lower electronic state, with the spin free and the atoms held. The structures, the band edges, any change in a larger supercell and any hydrogen-like estimate are taken from the first calculation, so those aren't checked. For a localised carrier only the closed shell at its structure was repeated, since its energy is taken from that.", "levels_above_valence_band": {"(+1/0)": {"VASP_eV": 2.2, "dft_eV": 2.21, "difference_as_percent_of_the_gap": 0.3}}, "formation_energy_from_the_elements_in_mid_gap": {"VASP_eV": 2.08, "dft_eV": 1.92, "difference_as_percent": -7.7}, "search_by_charge": {"+1": "It found no state more than 0.05 eV lower."}}}, "HSE06": {"method": {"name": "HSE06 supercell at one k-point, with the atoms relaxed from where r²SCAN+rVV10 left them after a search in PBEsol, and corrected for its size, with r²SCAN+rVV10's changes of energy in a larger supercell of 256 atoms", "program": "Our DFT code, after the semilocal runs in VASP 6.6.1, with our own scripts for the search, the relaxations and the size correction", "known_error": "As it's run here, 19 levels of single donors were 0.10 eV from measured ones on average, or 32% of their mean depth. It gave no value for 1 more, which may be the harder ones. The tests of the method as it's run here weren't blind: the calculation, and our rules for which values count, were refined after results on those cases had been seen, though nothing was fitted to them. With an earlier build of VASP, no larger supercell and the atoms held, a blind test missed our pass mark on 20 donors, whose depths were 0.13 eV from measured ones on average (59% of the mean depth)."}, "values": {"host_band_gap_eV": 3.52, "stable_charges": [1, 0], "further_charges_may_be_stable": true, "transition_levels": [{"charges": "+1/0", "above_valence_band_eV": 2.43, "below_conduction_band_eV": 1.09}], "capture_of_a_carrier": {"charge_before": 0, "captures": "hole", "zero_phonon_line_eV": 2.43, "relaxation_energy_eV": 0.64, "mean_phonon_energy_meV": 82, "huang_rhys_factor": 7.8, "classical_barrier_to_nonradiative_capture_eV": 1.26, "emission_peak_if_radiative_eV": 1.79, "emission_width_at_300_K_eV": 0.56}}}, "DD-RSH-CAM": {"method": {"name": "DD-RSH-CAM supercell at one k-point, with the atoms relaxed from where r²SCAN+rVV10 left them after a search in PBEsol, and corrected for its size, with r²SCAN+rVV10's changes of energy in a larger supercell of 256 atoms", "program": "Our DFT code, after the semilocal runs in VASP 6.6.1, with our own scripts for the search, the relaxations and the size correction", "known_error": "As it's run here, 20 levels of single donors were 0.15 eV from measured ones on average, or 50% of their mean depth, and mostly too deep. The tests of the method as it's run here weren't blind: the calculation, and our rules for which values count, were refined after results on those cases had been seen, though nothing was fitted to them. With an earlier build of VASP, no larger supercell and the atoms held, a blind test missed our pass mark on 17 donors, whose depths were 0.19 eV from measured ones on average (79% of the mean depth)."}, "values": {"host_band_gap_eV": 4.65, "stable_charges": [1, 0], "further_charges_may_be_stable": true, "transition_levels": [{"charges": "+1/0", "above_valence_band_eV": 2.91, "below_conduction_band_eV": 1.75}], "capture_of_a_carrier": {"charge_before": 0, "captures": "hole", "zero_phonon_line_eV": 2.91, "relaxation_energy_eV": 0.71, "mean_phonon_energy_meV": 83, "huang_rhys_factor": 8.5, "classical_barrier_to_nonradiative_capture_eV": 1.72, "emission_peak_if_radiative_eV": 2.2, "emission_width_at_300_K_eV": 0.59}}}}, "agreement": "The functionals r²SCAN+rVV10, HSE06 and DD-RSH-CAM agree that this defect can turn positive (a donor level), and that it is stable at a charge of +1 and 0. A level counts here however deep it is, and needn't dope the crystal. Further charges may be stable in each. The one level that can be compared is (+1/0): r²SCAN+rVV10, HSE06 and DD-RSH-CAM put it 68%, 69% and 63% of the way up their gaps, and differ by 6% of the gap. These results aren't independent: the hybrids start from r²SCAN+rVV10's structures and spins, or from each other's, and try no other charge, and r²SCAN+rVV10 takes HSE06's band edges.", "formation_energy_from_the_elements_in_mid_gap": {"about": "The guest comes from its element at 0 K, and any atom that it replaces returns to its own, so no compound limits their chemical potentials. The Fermi level is in the middle of HSE06's gap, and each method has its own lowest charge there. The elements have r²SCAN's structures and magnetic orders in each method, but for weak moments and moves worth under 0.05 eV, and any change that r²SCAN found in a larger supercell is added in each. Unless it's noted otherwise, the r²SCAN and rev-vdW-DF2 values are VASP's, shifted by our DFT code's difference from it on single points in r²SCAN. The HSE06 value comes from the same code and supercells as its levels, with no dispersion forces. The rev-vdW-DF2 value comes from single points in VASP on r²SCAN's structures and spins, at each charge within 0.5 eV of the lowest in r²SCAN. HSE06's and rev-vdW-DF2's formation energies haven't been checked against measurements.", "r²SCAN+rVV10": {"program": "VASP, shifted towards our DFT code", "charge": 1, "energy_eV": 1.92}, "HSE06": {"program": "our DFT code", "charge": 1, "energy_eV": 2.03, "by_charge_with_fermi_level_at_valence_band_top_eV": {"+1": 0.27, "0": 2.69}}, "rev-vdW-DF2": {"program": "VASP, shifted towards our DFT code", "charge": 1, "energy_eV": 1.99}, "agreement": {"on_the_sign": "they agree", "spread_eV": 0.11, "spread_as_percent_of_the_mean_size": 6}}, "explaining_quantities": {"about": "These are for the first supercell, and the charges that came out stable, except those whose energy is only an estimate. Each functional relaxes from the last one's structure, and stops once it's predicted to gain under 8 meV more (16 in r²SCAN, after its first step), so distances may be a few hundredths of an Å off its own minimum, or still the last one's. One k-point can split bonds that should be equal, by as much as 6% for a soft centre in a narrow gap, and so a splitting of that size doesn't show a real distortion. A guest's move off its site may be false too. Orbitals are Kohn–Sham ones at the supercell's one k-point, which misses the band edges, and count from that functional's own valence-band top with no correction for the cell's charge, so they aren't transition levels. The nearest atoms needn't all be bonded.", "host_band_edges_on_r²SCAN+rVV10's_structure_with_the_mean_potentials_aligned": {"r²SCAN+rVV10": {"valence_band_top_eV": 0.0, "conduction_band_bottom_eV": 2.3}, "HSE06": {"valence_band_top_eV": -0.65, "conduction_band_bottom_eV": 2.59}}, "host_static_permittivity_in_r²SCAN_principal_values": [6.6, 11.2, 29.5], "r²SCAN+rVV10": {"moments_and_shares": "within VASP's atomic spheres", "nearest_atoms_of_the_replaced_atom_Å": {"Mo": [1.67]}, "by_charge": {"+1": {"nearest_atoms_Å": {"Mo": [2.3], "O": [2.83, 2.84, 2.84, 2.84]}, "guest_off_its_site_Å": 0.25, "largest_move_of_a_host_atom_Å": 0.38, "the_cell's_moment_μB": 0, "highest_filled_orbital": {"eV": 0.02, "percent_on_the_guest": 30}, "lowest_empty_orbital": {"eV": 2.01, "percent_on_the_guest": 11}}, "0": {"nearest_atoms_Å": {"Mo": [2.32], "O": [2.87, 2.87, 2.9, 2.9]}, "guest_off_its_site_Å": 0.22, "largest_move_of_a_host_atom_Å": 0.44, "percent_of_the_trapped_carrier_on_the_guest": 14}}}, "HSE06": {"moments_and_shares": "Hirshfeld's and Voronoi's, in our DFT code", "nearest_atoms_of_the_replaced_atom_Å": {"Mo": [1.65]}, "by_charge": {"+1": {"nearest_atoms_Å": {"Mo": [2.28], "O": [2.84, 2.84]}, "guest_off_its_site_Å": 0.27, "largest_move_of_a_host_atom_Å": 0.36, "the_cell's_moment_μB": 0, "highest_filled_orbital": {"eV": 0.13, "percent_on_the_guest": 45}, "lowest_empty_orbital": {"eV": 3.1, "percent_on_the_guest": 14}}, "0": {"nearest_atoms_Å": {"Mo": [2.34], "O": [2.87, 2.87, 2.9, 2.9]}, "guest_off_its_site_Å": 0.27, "largest_move_of_a_host_atom_Å": 0.43, "the_cell's_moment_μB": 1, "moment_on_the_guest_μB": 0.11, "highest_filled_orbital": {"eV": 2.07, "percent_on_the_guest": 28}, "lowest_empty_orbital": {"eV": 3.68, "percent_on_the_guest": 0}}}}, "DD-RSH-CAM": {"moments_and_shares": "Hirshfeld's and Voronoi's, in our DFT code", "nearest_atoms_of_the_replaced_atom_Å": {"Mo": [1.63]}, "by_charge": {"+1": {"nearest_atoms_Å": {"Mo": [2.27]}, "guest_off_its_site_Å": 0.28, "largest_move_of_a_host_atom_Å": 0.35, "the_cell's_moment_μB": 0, "highest_filled_orbital": {"eV": 0.34, "percent_on_the_guest": 54}, "lowest_empty_orbital": {"eV": 4.13, "percent_on_the_guest": 14}}, "0": {"nearest_atoms_Å": {"Mo": [2.34], "O": [2.89, 2.89, 2.92, 2.92]}, "guest_off_its_site_Å": 0.29, "largest_move_of_a_host_atom_Å": 0.42, "the_cell's_moment_μB": 1, "moment_on_the_guest_μB": 0.11, "highest_filled_orbital": {"eV": 2.13, "percent_on_the_guest": 38}, "lowest_empty_orbital": {"eV": 4.8, "percent_on_the_guest": 0}}, "-4": {"is_settled": false, "nearest_atoms_Å": {"Mo": [2.36], "O": [2.88, 2.88, 2.92, 2.92]}, "guest_off_its_site_Å": 0.31, "largest_move_of_a_host_atom_Å": 0.42, "the_cell's_moment_μB": 1, "moment_on_the_guest_μB": 0.1, "highest_filled_orbital": {"eV": 3.41, "percent_on_the_guest": 0}, "lowest_empty_orbital": {"eV": 4.64, "percent_on_the_guest": 0}}}}}, "structure": {"host": {"relaxed_in": "r²SCAN+rVV10", "relaxed_by": "our DFT code", "cell": {"a": 13.764, "b": 3.678, "c": 3.904}, "sites": [["Mo", "4c", 0.1049, 0.25, 0.0773], ["O", "4c", 0.0888, 0.25, 0.5205], ["O", "4c", 0.2256, 0.25, 0.034], ["O", "4c", 0.4338, 0.25, 0.4997]], "starting_structure": "a measured one from the Crystallography Open Database"}, "defect_in_r²SCAN+rVV10": {"supercell_vectors_Å": [[0.0, 7.357, -7.807], [0.0, -7.357, -7.807], [-13.764, 0.0, 0.0]], "the_16_nearest_atoms_from_the_guest_by_charge_Å": {"+1": [["Mo", -2.29, 0.0, 0.2], ["O", 0.5, 1.93, -2.01], ["O", 0.48, 1.92, 2.03], ["O", 0.5, -1.93, -2.01], ["O", 0.48, -1.92, 2.03], ["O", 2.32, 1.85, -0.06], ["O", 2.32, -1.86, -0.06], ["O", -2.31, 0.0, 1.91], ["O", -2.26, 0.0, -1.97], ["O", -2.6, 1.84, -0.1], ["O", -2.6, -1.84, -0.1], ["O", 2.61, 0.0, 1.84], ["O", 2.64, 0.0, -2.07], ["Mo", 2.16, 1.87, -1.79], ["Mo", 2.16, -1.87, -1.79], ["Mo", 2.15, 1.86, 2.17]], "0": [["Mo", -2.31, 0.01, 0.28], ["O", 0.56, -1.97, -2.01], ["O", 0.55, 1.98, -2.01], ["O", 0.51, -1.94, 2.09], ["O", 0.51, 1.94, 2.09], ["O", -2.28, 0.0, -1.95], ["O", 2.36, -1.87, -0.03], ["O", 2.36, 1.88, -0.02], ["O", -2.3, 0.01, 1.98], ["O", -2.61, -1.9, -0.09], ["O", 2.64, 0.0, 1.86], ["O", -2.61, 1.91, -0.1], ["O", 2.68, 0.0, -2.04], ["Mo", 2.2, -1.86, -1.76], ["Mo", 2.19, 1.87, -1.76], ["Mo", 2.17, -1.85, 2.19]]}}}, "notes": {"on all the methods": ["Charges from +1 to −5 were calculated, in a supercell of 128 atoms whose images lie 10.7 Å apart. There, at one mean-value k-point, away from Γ, VASP relaxed 71 defect structures with PBEsol, and then, with r²SCAN+rVV10, the best at each charge that the defect held. A relaxation stops, often at its first step in the second functional, once it is predicted to gain under 4 meV more in the first or 8 meV in the second (16 after its first step), and that gain is counted. One that runs out of steps may have up to 50 meV left. The size correction (after Kumagai and Oba) uses a static permittivity of 7 to 29 by axis. Of the structures in PBEsol, 8 began from random distortions on the reported site, at charges of +1 and 0. Where PBEsol left other forms near the best there, the lowest few were relaxed in r²SCAN+rVV10 too. That stage found no clearly lower state that is counted. Each of three sites of O had its own search through the charges. The numbers here are for the site O2, on which the defect costs least in r²SCAN+rVV10, to within 0.05 eV, at a charge of 0.", "At a charge of −1 the extra electrons spread widely from each of the search's usual starting structures that settled in PBEsol, whose conduction band lies too low. So three distorted starting structures were relaxed again at a k-point where that band lies 0.24 eV higher. None gave a settled structure with those electrons localised in the gap. A DX centre isn't ruled out.", "The levels on the other sites are only for information, and are from r²SCAN+rVV10's energies in the first supercell, counted from HSE06's valence-band top. On O1 it costs 1.00 eV more in mid-gap, and has (+3/+1) at 0.98 eV; (+1/0) at 1.89 eV. On O3 it costs 1.79 eV more in mid-gap, and has (+1/0) not settled. So a lower state on another site may have been missed.", "Only the nearest neighbours are listed, so longer bonds may be left out.", "An element's sites are numbered in the order in which the structure lists them.", "Every value leaves out spin–orbit coupling, which in r²SCAN+rVV10 hardly changes the host's gap.", "The host was relaxed with its symmetry kept. On a coarser k-mesh that both codes took, VASP's gap with the supercell's PAW files differs from our DFT code's in HSE06 by −0.014 eV (−0.4%), and in DD-RSH-CAM by −0.025 eV (−0.6%).", "DD-RSH-CAM's share of exact exchange comes from the electronic permittivity in r²SCAN, and wasn't made self-consistent. Fitted to the screening in the random-phase approximation on r²SCAN's bands, its inverse range is 1.38 Å⁻¹.", "The search can still miss a lower structure. In 91 settled defects of a random sample, twelve further random starting structures at each charge that they held lowered the least energy at some Fermi level by over 0.1 eV in 11, in r²SCAN's first supercell. The median of those falls was 0.4 eV (17% of the gap), and the largest 1.9 eV. Counting unstable charges too, 27 of 424 states fell by over 0.1 eV. This record's values include no such further random structures.", "To scale any error here, 0.1 eV is 3.1% of this crystal's gap in HSE06. The tests and other runs of ours that the methods' notes cite mostly used earlier builds of the programs."], "on r²SCAN+rVV10": ["Aligned by the mean electrostatic potential, HSE06's valence-band top lies 0.66 eV below r²SCAN+rVV10's, and its conduction-band bottom 0.29 eV above r²SCAN+rVV10's, whose gap is 2.30 eV with the supercell's settings. Unless it is said below, a deep level stays put while those edges move, so its depth changes by that edge's shift.", "With r²SCAN+rVV10, VASP also relaxed the states that are stable or nearly so in a larger supercell, of 256 atoms whose images lie 15.6 Å apart, and corrected them likewise. That changed their energies by 0.00 eV at +1 and −0.05 eV at 0 with the electron trapped. The results include those changes, while the structures and the relaxation that follows a capture are the first cell's. Any other charge takes the change of the nearest one that was repeated without a trapped carrier. Counting from the valence-band top, the first cell alone gave (+1/0) at 2.25 eV.", "At the level (+1/0) the electron is localised on a single Mo (one with 1 Br and 5 O neighbours). Its energy is taken from the orbital that it fills, in the distorted cell with that orbital empty, since r²SCAN would spread it out, and moves with the conduction-band bottom from r²SCAN to HSE06. It isn't known whether the defect can turn negative, since no starting structure put a second electron into the first one's distortion.", "At a charge of +1, it has 1 Mo at 2.30 Å, where O had 1 Mo at 1.67 Å. At a charge of 0 the defect has the localised electron. 63% of its orbital is on one Mo, with 14% on one Br nearby. The Mo's 5 bonds to O, of 1.70 to 2.17 Å, change by between −0.01 and +0.08 Å, and its bond to Br, of 2.30 Å, lengthens by 0.03 Å.", "At a charge of 0 the defect can capture a hole from the valence-band top, which frees 2.20 eV. The atoms then move, by 1.4 amu^½ Å in mass-weighted distance, and give 0.56 eV to phonons, so the emission peaks at 1.64 eV. Of that relaxation, 0.22 eV is the correction for the cell's size, mostly for the ions' polarisation beyond it. The motion and its forces are only those within the cell. By the forces that set off that motion, the phonons' mean energy is 81 meV, and so the Huang–Rhys factor is 6.9. That makes the band 0.50 eV wide at half its height in the cold, and 0.52 eV at 300 K. The two states' parabolas cross 1.2 eV up, which is the classical barrier to capture without light. Any error in HSE06's gap passes into these energies. Stiff modes rule the phonons' mean energy, so the Huang–Rhys factor is a lower bound. In our tests of an earlier version of this method in GaN, emission peaks were 0.15 to 0.9 eV too low, or 4 to 26% of its gap.", "By this method an electron also traps itself in the perfect crystal, by perhaps 0.24 eV, so no more than the rest of its depth binds it to the defect.", "Br₂ and O₂ are taken as no richer than at 1000 K and 1 bar, and all else is at 0 K. With the Fermi level less than 0.22 eV above the valence-band top its energy is below zero, so it would form until it had pushed the Fermi level back.", "The supercell's shape and volume were held, and the strain around this Br reaches its images, so the formation energies may be too high or too low.", "In such a compound of Mo, HSE06's gap may be too wide as well as too narrow, and the levels' depths err with it. The edges' error also passes into the formation energies of charged states, and of those with a shallow or localised carrier.", "The chemical potentials rest on energies at 0 K in r²SCAN+rVV10, by our DFT code, of the elements, the host and any competing phases, each relaxed within its symmetry and searched for lower magnetic states in small cells. Those phases were picked from lists of known and predicted crystals by earlier calculations and learned potentials' estimates, so one may have been missed. Unmeasured cells that seem to be only the host with a little of the guest weren't counted.", "By these energies, which may misrank them, this crystal lies at least 24 meV per atom above another form of its formula. Competing phases that are at least four fifths that formula were raised by as much for that part of their atoms, or that difference would count many times over."], "on HSE06": ["Our DFT code then relaxed the perfect cell and eight of the defect's structures in HSE06, on the same lattice but without dispersion forces. The perfect cell's atoms moved by up to 0.05 Å, which gained 0.63 eV, and the defect's structures were given the same moves beforehand. The valence-band top and the gap of 3.52 eV are HSE06's by our DFT code for the crystal's own cell, whose atoms were relaxed likewise, but on a k-mesh and with its symmetry kept. That widened the gap by 0.27 eV.", "At each structure's end our DFT code searched for a lower electronic state, with the net spin free. The atoms were held in that search, so it can miss a state that is lower only once they have moved. For the states that count it found none more than 0.03 eV lower.", "With r²SCAN+rVV10, VASP also relaxed the states that are stable or nearly so in a larger supercell, of 256 atoms whose images lie 15.6 Å apart, and corrected them likewise. That changed their energies by 0.00 eV at +1 and −0.05 eV at 0. HSE06 wasn't run in that cell, and its energies at those charges are given the same changes. Any other charge takes the change of the nearest one that was repeated without a trapped carrier. Where its own electron is spread and not trapped, that state takes the change of the one without it.", "As the Fermi level rises through the gap, the defect's charge goes from +1 to 0. (+1/0) lies 2.43 eV above the valence-band top and 1.09 eV below the conduction-band bottom. No negative state was found to be stable in the gap (but no starting structure put a second electron into the first one's distortion).", "Counting from the valence-band top, the study from r²SCAN+rVV10's energies, in HSE06's gap of 3.25 eV on r²SCAN's structure, has (+1/0) at 2.20 eV. That study's energy at a charge of 0 isn't plain r²SCAN's, whose self-interaction tends to spread a carrier. The trapped electron's energy is taken from its orbital, as calculated in the same structure without that carrier.", "At a charge of +1, it has 1 Mo at 2.28 Å, where O had 1 Mo at 1.65 Å, and lies 0.3 Å off the site. At a charge of 0, with one unpaired electron and 69% of the atoms' spin on one Mo, it has 1 Mo at 2.34 Å, where O had 1 Mo at 1.65 Å, and lies 0.3 Å off the site.", "The defect's own relaxation in HSE06 gained 0.01 eV at +1 and 0.03 eV at 0. With self-interaction taken out, the study in r²SCAN traps an electron 1.05 eV from the conduction-band bottom, at a charge of 0. Methods can differ by half an eV or more on such a carrier, even on one structure.", "At a charge of 0 the defect can capture a hole from the valence-band top, which frees 2.43 eV. The atoms then move, by 1.4 amu^½ Å in mass-weighted distance, and give 0.64 eV to phonons, so the emission peaks at 1.79 eV. Of that relaxation, 0.22 eV is the correction for the cell's size, mostly for the ions' polarisation beyond it. The motion and its forces are only those within the cell. By the forces that set off that motion, the phonons' mean energy is 82 meV, and so the Huang–Rhys factor is 7.8. That makes the band 0.54 eV wide at half its height in the cold, and 0.56 eV at 300 K. The two states' parabolas cross 1.3 eV up, which is the classical barrier to capture without light. Any error in HSE06's gap passes into these energies. Stiff modes rule the phonons' mean energy, so the Huang–Rhys factor is a lower bound. This hybrid's light, as it's calculated here, wasn't checked against measurement.", "These further numbers aren't settled. States at a charge of −1, −2, −3, −4 and −5 aren't counted, since a carrier is held only weakly or loosely, and a distortion that wasn't calculated might trap it. If they are counted, then by HSE06's own states, at +1, 0, −1, −2, −3, −4 and −5, (0/−4) lies 0.13 eV below the conduction-band bottom, the uncounted state at a charge of −1 misses being stable by 0.25 eV, the uncounted state at a charge of −3 misses being stable by 0.09 eV, the uncounted state at a charge of −2 misses being stable by 0.25 eV and the uncounted state at a charge of −5 misses being stable by 0.23 eV. The energy of so spread an electron depends on the cell. At its one k-point, the perfect crystal's lowest empty level lies 0.15 eV above the conduction-band bottom, and the electron gains up to 0.08 eV by exchange with itself.", "In such a compound of Mo, HSE06's gap may be too wide as well as too narrow, and the levels' depths err with it."], "on DD-RSH-CAM": ["Our DFT code then relaxed the perfect cell and eight of the defect's structures in DD-RSH-CAM, on the same lattice but without dispersion forces. The perfect cell's atoms moved by up to 0.10 Å, which gained 2.70 eV, and the defect's structures were given the same moves beforehand. The valence-band top and the gap of 4.65 eV are DD-RSH-CAM's by our DFT code for the crystal's own cell, whose atoms were relaxed likewise, but on a k-mesh and with its symmetry kept. That widened the gap by 0.53 eV. DD-RSH-CAM's share of exact exchange falls from 100% at short range to 20% at long range, which is the inverse of the crystal's electronic permittivity, and is half way between at 0.3 Å. Where a band edge is made of d levels whose shell isn't full, DD-RSH-CAM's gap can be far too wide: by 1 to 3 eV in the monoxides from MnO to NiO (Liu et al., 2020, J. Phys.: Condens. Matter 32, 015502). In our tests it is 0.7 eV too wide in TiO₂, whose shell is empty, and in LiCoO₂, whose cobalt has no moment, it is 6.5 eV where HSE06 gives 4.2.", "A charge more negative than −1 would be unusual for this defect, and isn't counted. Its last electrons may be trapped on the host's atoms beside it.", "At each structure's end our DFT code searched for a lower electronic state, with the net spin free. The atoms were held in that search, so it can miss a state that is lower only once they have moved. At a charge of −1 it found a state 0.05 eV lower, with a net moment of 0.0 μB, which isn't counted, since a carrier is in a band or a wide orbital there, which gains too much by exchange with itself in so small a cell.", "With r²SCAN+rVV10, VASP also relaxed the states that are stable or nearly so in a larger supercell, of 256 atoms whose images lie 15.6 Å apart, and corrected them likewise. That changed their energies by 0.00 eV at +1 and −0.05 eV at 0. DD-RSH-CAM wasn't run in that cell, and its energies at those charges are given the same changes. Any other charge takes the change of the nearest one that was repeated without a trapped carrier. Where its own electron is spread and not trapped, that state takes the change of the one without it.", "As the Fermi level rises through the gap, the defect's charge seems to go from +1 to 0, then −4. (+1/0) lies 2.91 eV above the valence-band top and 1.75 eV below the conduction-band bottom. (0/−4) isn't settled: at a charge of −2, a further hole may well be held like the one before it, but this method can't show by how much. The charge of 0 may not be stable at all, since the state at a charge of −3 may lie lower.", "Counting from the valence-band top, the study from r²SCAN+rVV10's energies, in HSE06's gap of 3.2 eV, has (+1/0) at 2.20 eV. That puts (+1/0) 1.05 eV below HSE06's conduction-band bottom. That study's energy at a charge of 0 isn't plain r²SCAN's, whose self-interaction tends to spread a carrier. The trapped electron's energy is taken from its orbital, as calculated in the same structure without that carrier.", "At a charge of +1, it has 1 Mo at 2.27 Å, where O had 1 Mo at 1.64 Å, and lies 0.3 Å off the site. At a charge of 0, with one unpaired electron and 70% of the atoms' spin on one Mo, it has 1 Mo at 2.34 Å, where O had 1 Mo at 1.64 Å, and lies 0.3 Å off the site. At a charge of −4, with one unpaired electron and 70% of the atoms' spin on one Mo, it has 1 Mo at 2.36 Å, where O had 1 Mo at 1.64 Å, and lies 0.3 Å off the site.", "The defect's own relaxation in DD-RSH-CAM gained 0.04 eV at +1, 0.08 eV at 0, 0.38 eV at −1 and 0.13 eV at −4. With self-interaction taken out, the study in r²SCAN traps an electron 1.05 eV from the conduction-band bottom, at a charge of 0. Methods can differ by half an eV or more on such a carrier, even on one structure.", "At a charge of 0 the defect can capture a hole from the valence-band top, which frees 2.91 eV. The atoms then move, by 1.4 amu^½ Å in mass-weighted distance, and give 0.71 eV to phonons, so the emission peaks at 2.20 eV. Of that relaxation, 0.23 eV is the correction for the cell's size, mostly for the ions' polarisation beyond it. The motion and its forces are only those within the cell. By the forces that set off that motion, the phonons' mean energy is 83 meV, and so the Huang–Rhys factor is 8.5. That makes the band 0.57 eV wide at half its height in the cold, and 0.59 eV at 300 K. The two states' parabolas cross 1.7 eV up, which is the classical barrier to capture without light. Any error in DD-RSH-CAM's gap passes into these energies. Stiff modes rule the phonons' mean energy, so the Huang–Rhys factor is a lower bound. This hybrid's light, as it's calculated here, wasn't checked against measurement.", "These further numbers aren't settled. States at a charge of −2, −3 and −5 aren't counted, since a carrier is held only weakly or loosely, and a distortion that wasn't calculated might trap it. If they are counted, then by DD-RSH-CAM's own states, at +1, 0, −1, −2, −3, −4 and −5, the metastable (−2/−3) lies 0.49 eV below the conduction-band bottom, the metastable (−3/−4) lies 0.48 eV below the conduction-band bottom, (0/−4) lies 0.40 eV below the conduction-band bottom, the uncounted state at a charge of −3 misses being stable by 0.08 eV, the uncounted state at a charge of −2 misses being stable by 0.17 eV and the uncounted state at a charge of −5 misses being stable by 0.33 eV. The energy of so spread an electron depends on the cell. At its one k-point, the perfect crystal's lowest empty level lies 0.13 eV above the conduction-band bottom, and the electron gains up to 0.30 eV by exchange with itself.", "No starting structure put a second electron into the first one's distortion, so a state with two may lie lower than any here, which would deepen its level or add one."]}, "run_times": ["HSE06 single point, with a search for lower states, in our DFT code, 2 runs (128 atoms): 441 to 554 s each on 16 vCPUs (AMD EPYC).", "HSE06 relaxation, with a search for lower states, in our DFT code, 9 runs (128 atoms): 529 to 7,665 s each on 16 vCPUs (AMD EPYC, Intel Xeon).", "HSE06 band edges of the host in our DFT code (16 atoms): 18 s on 16 vCPUs (AMD EPYC).", "HSE06 relaxation of the host's own cell in our DFT code (16 atoms): 95 s on 8 vCPUs (AMD EPYC).", "HSE06 band edges of the host in our DFT code (16 atoms): 56 s on 8 vCPUs (AMD EPYC).", "DD-RSH-CAM single point, with a search for lower states, in our DFT code, 2 runs (128 atoms): 429 to 939 s each on 16 vCPUs (AMD EPYC).", "DD-RSH-CAM relaxation, with a search for lower states, in our DFT code, 9 runs (128 atoms): 941 to 10,918 s each on 16 vCPUs (AMD EPYC, Intel Xeon).", "DD-RSH-CAM band edges of the host in our DFT code (16 atoms): 22 s on 16 vCPUs (AMD EPYC).", "DD-RSH-CAM relaxation of the host's own cell in our DFT code (16 atoms): 188 s on 8 vCPUs (Intel Xeon).", "DD-RSH-CAM band edges of the host in our DFT code (16 atoms): 86 s on 8 vCPUs (AMD EPYC).", "HSE06 single point of a reference in our DFT code, 2 runs (2 to 4 atoms): 10 to 15 s each on 8 vCPUs (AMD EPYC).", "r²SCAN+rVV10 single point, with a search for lower states, in our DFT code, 3 runs (128 atoms): 67 to 166 s each on 16 vCPUs (AMD EPYC, Intel Xeon).", "r²SCAN+rVV10 single point of a reference in our DFT code, 2 runs (2 to 4 atoms): 4 to 19 s each on 8 vCPUs (AMD EPYC)."]}